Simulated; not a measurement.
{"film": "amorphous In–Ga–Zn oxide (In:Ga:Zn = 2:3:1)", "defect": "an oxygen vacancy", "method": "Plane-wave PAW DFT in VASP 6.6.1, with the potentials In_d, Ga_d_GW, Zn, O and H, at 450 eV, in a periodic amorphous cell of about 72 metal atoms, made self-consistent at the one k-point (¼, ¼, ¼). Each run begins with a rough one in PBEsol, which in a charged cell gives a BRMIX warning, as it starts from neutral atoms. Every run is a single point at a structure that r²SCAN relaxed in our DFT code, in a cell that a learned potential had quenched. A defect's structure is a minimum from a search about one site. It needn't be the lowest there, nor its charge the stable one. The cell has one defect for about 100 O, and a uniform background cancels any charge. Its O are matched to the perfect film's by the least movement, which also names any vacant site, and a distance from the defect is from the nearest of that site and its H. r²SCAN and LAK are meta-GGAs, and HSE06 is a screened hybrid. A shift is a core electron's binding energy, as XPS sees it, less its element's mean in the perfect cell. An initial-state shift has no hole, and is that of the depth of r²SCAN's 1s level, for the metals too. A shift with the hole comes from the cost in total energy of taking an electron from one atom's O 1s, In 3d, Ga 2p or Zn 2p shell and out of the cell, while the valence electrons relax, without spin, and the atoms and the other core electrons are held. That cost less the 1s level's depth is set against its mean over eight O, or two atoms of that metal, drawn at random from the perfect cell, and the difference is added to the initial-state shift. A defect's cell is aligned with the perfect one on the levels of the half of the atoms that lie furthest from the defect. The atoms described are any hydroxyl's O, the nearest metal to any H on metal and, where electrons are trapped, the nearby metal or pair of metals whose spheres gain most s electrons in r²SCAN. Beside an H, those must also match the metals that hold the electrons in our DFT code. If that leaves no O or no metal, the most changed one is added, which is that within 4 Å whose 1s level the defect moves most, up or down. In, Ga and Zn count as bonded to O within 2.65, 2.35 and 2.5 Å, and to H within 2.45, 2.2 and 2.25, and H to O within 1.3.", "film's_making": "The film is modelled by 8 cubic, periodic and stoichiometric cells of 174 atoms, with no surface and no hydrogen of their own. A learned potential cooled each from a melt, at 10 K/ps from 1,900 to 700 K, at no pressure. r²SCAN relaxed the cells to zero pressure, though a cube keeps a shear stress of about 1 GPa, and aged them: it put a vacancy (neutral, and +2) or a proton at each O, or a hydride beside each metal atom, relaxed, undid that and relaxed again, and kept any form that was over 0.04 eV lower with no O–O or metal–metal bond. A wider search can still find lower ones. A sputtered or ALD film isn't made so, and its structure may differ.", "known_errors": "An initial-state shift can have the wrong sign beside a defect: in our first 450 or so defects, r²SCAN's hole added 0.4 to 1.0 eV at a hydroxyl, and took 0.3 to 1.0 eV from a metal with trapped electrons, 0.2 ± 0.1 from a hydride's metal and 0.1 ± 0.2 from an O beside a vacancy. Beside a charged defect that was alone, with no free carriers, the shifts would be roughly 0.2 eV higher for each positive charge and lower for each negative one, which can be 100% of them, and that isn't added. The few drawn atoms leave the zero of the shifts with a hole unsure by about 0.04 eV, or 8% of a shift of 0.5 eV. In five defects' cells, a cutoff of 600 eV or four k-points moved r²SCAN's shifts by at most 0.01 eV, or 2% of their mean size. Between gases, such shifts were within about 5% of those of PySCF with all electrons, though each metal had only two or three gases. No larger cell was tried, and no second code has repeated a film.", "lab_check": "Against hydroxyls' measured O 1s shifts in eight crystalline hydroxides and oxyhydroxides, r²SCAN's were 14% (0.16 eV) off on average, mostly too small, which passes our bar of 25%. LAK's and HSE06's were 12% off. In amorphous InGaZnO₄, ZnGa₂O₄ and ZnAl₂O₄, seven separations of O 1s from a metal's line, less the same in that metal's own oxide, were 92% (0.23 eV) off in r²SCAN, which misses that bar, though the sources themselves scatter by 0.1 to 0.3 eV. The shifts of metal–metal bonds in GaSe and InSe had the right sign and were 33% too small, but are too few for a test. No shift at a vacancy or a hydride was checked.", "series": "XPS shifts: oxygen vacancies in amorphous In–Ga–Zn oxide (In:Ga:Zn = 2:3:1)", "cell": {"name": "cell 4, site 97", "atoms_with_no_defect": "In24 Ga36 Zn12 O102", "side_Å": 13.04, "film's_density_g/cm³": 5.81}, "charge": "0", "metals_about_the_vacant_site_in_the_perfect_film": "In3Ga", "atoms_within_4_Å_of_the_defect_or_described_below,_by_their_numbers_in_this_cell,_xyz_in_Å": "the vacant site: 0.00 0.00 0.00; In 22: -1.38 -0.86 -0.54; O 154: -0.84 0.64 1.97; In 8: -0.22 1.43 -1.78; Ga 43: 1.02 0.57 2.22; O 80: 2.13 -0.57 1.27; O 119: -0.02 -2.62 -0.05; O 112: 1.82 -0.70 -1.78; O 165: -0.58 2.66 0.12; In 1: 1.96 -1.99 -0.18; Ga 39: -1.96 1.79 0.88; O 77: -2.83 0.75 -0.41; O 132: -2.38 -1.57 1.30; O 115: 1.70 2.26 -1.63; O 120: 1.80 2.18 1.90; Ga 45: -2.06 -0.51 2.82; O 169: -2.03 -2.56 -1.82; O 156: -1.82 0.24 -3.29; Zn 60: -0.27 -3.49 -1.85; In 4: 3.25 0.90 -2.13", "about_this_form": ["In r²SCAN this form's highest filled level lies 0.3 to 0.7 eV under the conduction edge. "], "atoms": [{"line": "O 1s of atom 156", "is": "the most changed O within 4 Å", "neighbours_(and_how_many_O_each_metal_has)": "In at 2.08 Å (5 O), In at 2.08 Å (6 O), Zn at 2.15 Å (5 O), In at 2.50 Å (5 O)", "from_the_defect_Å": 3.76, "in_the_perfect_film": "In at 2.07 Å (5 O), In at 2.13 Å (6 O), In at 2.14 Å (6 O), In at 2.30 Å (6 O)", "moved_from_there_Å": 0.86, "initial-state_shift_in_r²SCAN_eV": -0.41, "of_which_the_change_from_the_perfect_film_eV": -0.63, "shift_with_the_hole_eV": {"r²SCAN": -0.9, "LAK": -0.95, "HSE06": -0.96}}, {"line": "In 3d of atom 22", "is": "a metal with a share of the trapped electrons", "neighbours": "O at 2.17, 2.21, 2.23 and 2.28 Å; nearest metal In at 2.85 Å", "from_the_defect_Å": 1.71, "in_the_perfect_film": "O at 2.12, 2.16, 2.18, 2.21, 2.30 and 2.31 Å; nearest metal Zn at 3.07 Å", "moved_from_there_Å": 0.49, "s_electrons_gained_in_r²SCAN": 0.16, "initial-state_shift_in_r²SCAN_eV": 0.29, "of_which_the_change_from_the_perfect_film_eV": 0.2, "shift_with_the_hole_eV": {"r²SCAN": -0.44, "LAK": -0.45, "HSE06": -0.52}}, {"line": "In 3d of atom 8", "is": "a metal with a share of the trapped electrons", "neighbours": "O at 2.09, 2.27, 2.30, 2.46 and 2.50 Å; nearest metal In at 2.85 Å", "from_the_defect_Å": 2.3, "in_the_perfect_film": "O at 2.04, 2.13, 2.18, 2.20, 2.33 and 2.63 Å; nearest metal Ga at 3.21 Å", "moved_from_there_Å": 0.21, "s_electrons_gained_in_r²SCAN": 0.13, "initial-state_shift_in_r²SCAN_eV": 0.22, "of_which_the_change_from_the_perfect_film_eV": 0.11, "shift_with_the_hole_eV": {"r²SCAN": -0.53, "LAK": -0.53, "HSE06": -0.62}}], "other_atoms_within_4_Å": {"columns": "the atom (and its neighbours), its distance from the defect in Å, its initial-state shift in r²SCAN, and the change in that from the perfect film, in eV", "rows": ["O 154 (Ga3, was Ga3Zn) 2.23 0.75 0.43", "Ga 43 (4 O, was 5 O) 2.51 0.20 0.28", "O 80 (In2Ga) 2.55 0.26 0.40", "O 119 (In3Zn) 2.62 0.48 0.27", "O 112 (In2Ga, was In3Ga) 2.64 -0.07 0.00", "O 165 (InGa2) 2.73 -0.30 -0.03", "In 1 (4 O, was 5 O) 2.80 0.07 0.36", "Ga 39 (4 O) 2.80 -0.05 0.20", "O 77 (In2Ga, was In2GaZn) 2.96 -0.43 0.04", "O 132 (In2GaZn) 3.13 0.30 0.14", "O 115 (In2Ga) 3.26 -0.34 -0.20", "O 120 (Ga2Zn) 3.40 -0.02 0.16", "Ga 45 (4 O) 3.53 0.51 0.12", "O 169 (In3Zn) 3.74 0.57 0.24", "Zn 60 (4 O) 3.96 0.50 0.27", "In 4 (5 O) 3.98 0.14 -0.10"]}, "initial-state_shifts_in_r²SCAN_of_the_cell's_101_O": {"mean_change_from_the_perfect_film_of_the_11_within_4_Å_eV": 0.08, "greatest_eV": {"here": 1.01, "at_the_same_sites_in_the_perfect_film": 1.05}, "number_over_+0.8_eV": {"here": 1, "at_the_same_sites_in_the_perfect_film": 1}}, "mean_seconds_for_one_hole_on_16_vCPUs,_with_the_last_two_starting_from_r²SCAN's_orbitals": {"the start in PBEsol": 231, "r²SCAN": 377, "LAK": 506, "HSE06": 2897}, "run_times": ["r²SCAN ground state, with core levels and field gradients, in VASP, 2 runs (173 to 174 atoms): 665 to 878 s each on 16 vCPUs (AMD EPYC, Intel Xeon).", "single points with a core hole in r²SCAN, then LAK, then HSE06, in VASP, 3 runs (173 atoms): 3,173 to 5,276 s each on 16 vCPUs (AMD EPYC).", "LAK ground state, with core levels and field gradients, in VASP (173 atoms): 1,123 s on 16 vCPUs (AMD EPYC).", "HSE06 ground state, with core levels and field gradients, in VASP (173 atoms): 3,732 s on 16 vCPUs (AMD EPYC)."]}